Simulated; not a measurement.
{"formula": "Cu2ZnGeSe4", "space_group": "I-4", "property": "relaxed structure and formation energy", "method": {"name": "r²SCAN", "program": "dft", "known_error": "On compounds other than oxides and halides in our tests, it missed measured formation enthalpies by 0.06 eV per atom and volumes by 1.6% on average. Its competing phases and elements may have used one too. Put on one zero, their energies agreed within 0.13 meV per atom in nine of ten, but about one magnetic run in fifty ended in another state."}, "notes": ["A learned potential took the relaxation's first steps, and DFT finished it. No distortion of lower symmetry was looked for, except any that an order of spins or orbitals brings, so the crystal may be unstable against one.", "The hull is built from a list of measured and predicted phases of these elements, in the same method. Most of those were relaxed by a learned potential and then loosely by DFT, which in a few left the potential's cell as it was.", "In our tests the cohesive energies of 22 transition metals missed by 0.4 eV per atom on average, and a compound carries its elements' errors in proportion.", "A label such as Cu1 counts that element's sites, in the structure's order.", "The formation energy is relative to fcc Cu, hcp Zn, diamond Ge and trigonal Se.", "r²SCAN puts Cu's and Ag's filled d levels too high, so such a compound's gap is typically 0.6 to 1.1 eV too narrow, and can close."], "caution": "Some of these results are doubtful; see the notes after them.", "values": {"formation_energy_eV_per_atom": -0.439, "energy_above_hull_meV_per_atom": 3, "cohesive_energy_eV_per_atom": 3.35, "band_gap_eV": 0.31, "gap_is_direct": true, "least_direct_gap_eV": 0.31, "density_g_per_cm3": 5.54, "volume_Å3_per_atom": 21.77, "magnetic_order": "none", "dimensions_of_bonding": 3, "is_polar": false, "nearest_neighbours_Å": {"Cu–Se": 2.39, "Ge–Se": 2.41, "Zn–Se": 2.45}, "neighbours": {"Cu1": "4 Se at 2.39 Å [CuSe₄ tetrahedron]", "Cu2": "4 Se at 2.42 Å [CuSe₄ tetrahedron]", "Zn": "4 Se at 2.45 Å [ZnSe₄ tetrahedron]", "Ge": "4 Se at 2.41 Å [GeSe₄ tetrahedron]", "Se": "2 Cu at 2.39 and 2.42 Å, 1 Ge at 2.41 Å and 1 Zn at 2.45 Å"}, "shortest_distances_of_other_pairs_Å": {"Cu–Cu": 3.94, "Cu–Zn": 3.94, "Cu–Ge": 3.94, "Zn–Ge": 3.94}, "lowest_mixture_of_other_formulas": [{"formula": "Cu5Ge2Se7", "space_group": "C2", "share_of_atoms": 0.7, "formation_energy_eV_per_atom": -0.311, "structure_is_by_analogy": true}, {"formula": "ZnSe", "space_group": "F-43m", "share_of_atoms": 0.25, "formation_energy_eV_per_atom": -0.851, "structure_is_from": "the Materials Project"}, {"formula": "GeSe2", "space_group": "P2_1/c", "share_of_atoms": 0.037, "formation_energy_eV_per_atom": -0.317, "structure_is_from": "the Materials Project"}, {"formula": "Ge", "share_of_atoms": 0.013}], "energy_above_that_mixture_meV_per_atom": 3}, "measured": ["Measured: band gap 1.38 eV (powder, diffuse reflectance).", "Measured on Cu2ZnGeSe4 (tetragonal stannite, I-42m): density 5.54 g/cm³ (calculated from X-ray cell).", "Measured on Cu2ZnGeSe4 (tetragonal): density 5.54 g/cm³ (calculated from lattice parameters).", "Measured on Cu2ZnGeSe4 (tetragonal): density 5.5 g/cm³ (experimental).", "Measured on ZnCu2GeSe4 (I-42m): volume 21.73 Å³/atom (diffraction)."], "structure": {"cell": {"a": 5.599, "c": 11.109}, "sites": [["Cu", "2a", 0, 0, 0], ["Cu", "2c", 0, 0.5, 0.25], ["Zn", "2b", 0, 0, 0.5], ["Ge", "2d", 0, 0.5, 0.75], ["Se", "8g", 0.2462, 0.2452, 0.1256]], "relaxed_in": "r²SCAN", "before_relaxation": {"source": "a calculated one from the Open Quantum Materials Database", "space_group": "I-4", "cell": {"a": 5.679, "c": 11.235}, "sites": [["Cu", "2a", 0, 0, 0], ["Cu", "2c", 0, 0.5, 0.25], ["Zn", "2b", 0, 0, 0.5], ["Ge", "2d", 0, 0.5, 0.75], ["Se", "8g", 0.2434, 0.2463, 0.1252]]}}, "notes_on_the_results": {"notes": ["With a gap as narrow as this crystal's, r²SCAN can put the wrong valley lowest, as it does in Ge.", "Through its 4 Se, each Cu shares corners with 4 Cu (Cu–Se–Cu 110°), 4 Zn and 4 Ge. Through its 4 Se, Zn shares corners with 8 Cu and 4 Ge. Through its 4 Se, Ge shares corners with 8 Cu and 4 Zn.", "Another structure of this formula, one from the Materials Project in space group I-42m, lies 5 meV per atom above the crystal, which counts as a tie, and has nearly the same volume.", "The relaxed crystal is itself among the listed phases, one from our own calculations.", "No moments survive from a start with parallel spins.", "The band gap is direct, at Γ."]}, "run_times": {"relaxation_and_ground_state": ["The learned potential PET-MAD, first guess at the structure, which DFT may not use (8 atoms): 13 s on 4 vCPUs (AMD EPYC).", "r²SCAN single point, 5 runs (8 atoms): from 7 s (75 k-points, light settings) to 19 s (256 k-points) on 4 vCPUs (AMD EPYC), summing to 61 s.", "r²SCAN relaxation (8 atoms, 5×5×5 k-mesh, 5 steps): 16 s on 4 vCPUs (AMD EPYC).", "r²SCAN single point with band energies, 3 runs (8 atoms, 128 k-points): from 7 s (bands at 3 k-points) to 18 s (bands at 126 k-points) on 4 vCPUs (AMD EPYC), summing to 34 s.", "Together these used 8.3 vCPU-minutes."]}}